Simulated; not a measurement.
{"material": "amorphous Si₉₂Ca₈ oxynitride with 28% N", "family": "silicate glasses and oxynitrides", "design": {"base": "Si", "second": "Ca", "second_percent": 8, "third": null, "third_percent": 0, "fourth": null, "fourth_percent": 0, "nitrogen": 28}, "nominal_atomic_percent": {"Ca": 2.98, "N": 17.57, "O": 45.18, "Si": 34.27}, "method": "One cell of this glass, which learned potentials quenched from the melt and DFT then relaxed. One cell's values scatter about the glass's. Springs kept the hot anions from pairing. So fast a quench leaves more disorder than a real glass has, and the composition may really crystallise or unmix. VASP then calculated the cells in r²SCAN+rVV10 at one k-point, without spin. A learned potential proposes how the ions follow a strain or a field, and directions in which it slides are pinned. That can leave one cell's modulus a fifth too high. The moduli are Voigt's averages, an upper bound. Neighbours are counted within 1.32 times the cation's usual distance to its three nearest anions, and their means are over the cations. The mean bond length averages each kind of bond's median. The formation energy is from the elements' crystals and molecules, with no correction. The electrons' responses are plain r²SCAN's. The spectrum is of independent electrons on a finer mesh, with the empty bands raised by HSE06's shift. Tauc's line is fitted where α is 30,000 to 200,000 per cm, and no gap is given where it ends well below the cells' lowest transitions. The index is at 633 nm, from ε∞ in a finite field, with that spectrum's dispersion.", "check_against_measurements": {"summary": "Against measurements on dense films and bulk glasses of oxides and oxynitrides, this method's mean error, and its root-mean-square error in a change, were: density 1% low and 5% (45 cases); Young's modulus 18% low and 21% (29 cases); index 1% high and 3% (34 cases); dielectric constant κ 3% low and 37% (76 cases); Tauc gap 13% low and 23% (31 cases, and 1 with no value). Over amorphous materials of all sorts, they were 1% high and 2% for 50 bond lengths, and 1% high and 13% for 53 coordination numbers. No formation energy or thermal conductivity was compared.", "properties": {"density": {"bar": "met", "least_change_taken_as_resolved": "12%"}, "Young's modulus": {"bar": "missed, with an error in a change of 21% (23% among films), against a bar of 11% and 64% for predicting no change", "least_change_taken_as_resolved": "26%"}, "refractive index": {"bar": "missed, with an error in a change of 4.1% among films, against a bar of 3.5% and 19% for predicting no change", "least_change_taken_as_resolved": "7%"}, "dielectric constant κ": {"bar": "missed, with an error in a change of 37% (45% among films), against a bar of 15% and 90% for predicting no change", "least_change_taken_as_resolved": "57%"}, "Tauc gap": {"bar": "missed, with an error in a change of 23%, against a bar of 9% and 39% for predicting no change", "least_change_taken_as_resolved": "26%"}, "mean bond length": {"bar": "missed, with an error in a change of 2.7% among films, against a bar of 2% and 22% for predicting no change", "least_change_taken_as_resolved": "4%"}, "mean coordination number": {"bar": "missed, with an error in a change of 13% (15% among films), against a bar of 10% and 69% for predicting no change", "least_change_taken_as_resolved": "17%"}}}, "atoms_in_the_cell": {"Ca": 3, "N": 18, "O": 46, "Si": 35}, "density_g_per_cm3": 2.529, "youngs_modulus_gpa": 103.474, "mean_coordination": 4.105, "mean_bond_length_angstrom": 1.742, "formation_energy_ev_per_atom": -2.368, "bulk_modulus_gpa": 66.543, "shear_modulus_gpa": 41.695, "failures": [], "structure_from_the_learned_potential": {"cubic_cell_side_angstrom": 11.118, "positions_angstrom": {"Ca": [[2.399, 10.036, 9.461], [6.717, 9.732, 10.446], [0.109, 3.411, 4.104]], "N": [[9.473, 10.945, 6.421], [0.242, 8.47, 3.404], [6.818, 7.961, 0.837], [5.77, 8.827, 3.33], [1.405, 3.769, 10.379], [7.175, 4.142, 5.868], [1.594, 5.477, 7.604], [10.084, 2.275, 10.906], [1.553, 8.386, 8.095], [2.811, 2.982, 7.932], [8.409, 0.004, 0.064], [0.585, 7.041, 5.755], [5.158, 2.288, 6.606], [4.451, 5.104, 6.965], [10.287, 6.232, 8.258], [0.272, 5.632, 3.156], [6.738, 4.319, 2.915], [9.291, 6.966, 1.933]], "O": [[9.096, 9.715, 2.311], [1.512, 9.567, 5.557], [4.587, 10.934, 2.157], [4.993, 1.934, 9.305], [8.908, 3.171, 4.516], [9.708, 1.199, 2.239], [6.499, 1.958, 4.284], [3.035, 0.611, 7.905], [2.231, 5.638, 1.085], [10.998, 10.564, 0.81], [6.744, 8.891, 5.803], [1.129, 11.07, 3.144], [1.338, 6.661, 10.176], [8.546, 8.156, 4.17], [4.17, 8.544, 1.19], [5.906, 3.654, 0.037], [7.375, 9.836, 8.123], [1.247, 1.687, 1.101], [2.326, 3.974, 5.528], [3.52, 6.73, 8.838], [2.39, 6.66, 3.65], [3.315, 7.566, 6.259], [7.583, 2.1, 9.677], [7.865, 2.713, 1.264], [4.907, 11.051, 4.834], [0.451, 1.628, 7.128], [3.062, 9.448, 3.618], [5.474, 7.829, 7.777], [10.781, 5.467, 0.419], [9.943, 3.88, 2.178], [6.349, 3.995, 8.478], [2.358, 10.408, 0.787], [6.476, 6.573, 4.5], [9.172, 2.609, 7.125], [4.544, 4.752, 4.27], [5.105, 6.356, 2.243], [9.767, 8.992, 8.539], [7.962, 7.337, 7.695], [1.193, 1.217, 9.602], [9.494, 0.586, 8.771], [2.34, 3.94, 3.035], [7.789, 5.337, 0.591], [10.264, 4.7, 5.998], [4.519, 10.394, 10.523], [8.736, 7.374, 10.267], [3.856, 2.19, 4.233]], "Si": [[10.231, 5.54, 1.898], [6.996, 4.072, 1.197], [1.722, 1.705, 8.135], [4.583, 10.054, 3.56], [9.459, 2.549, 1.358], [0.022, 5.871, 6.937], [4.248, 6.828, 7.397], [8.868, 1.264, 10.197], [1.177, 5.263, 10.965], [8.117, 6.968, 0.596], [6.934, 8.151, 4.394], [9.63, 8.346, 2.96], [5.808, 3.979, 6.941], [1.461, 9.666, 3.929], [5.707, 5.568, 3.498], [8.88, 3.797, 6.087], [1.161, 0.126, 1.509], [5.513, 7.903, 1.838], [6.216, 2.94, 9.714], [9.279, 7.401, 8.715], [5.124, 1.527, 5.029], [1.876, 6.833, 8.7], [6.881, 8.446, 7.326], [4.133, 1.891, 7.936], [9.476, 10.91, 1.319], [1.953, 5.487, 2.613], [0.724, 2.365, 10.771], [3.972, 10.129, 0.87], [0.791, 6.986, 4.101], [9.97, 1.189, 7.193], [3.34, 3.703, 4.285], [7.276, 3.37, 4.255], [2.798, 4.446, 7.076], [1.748, 8.2, 6.46], [9.016, 10.215, 7.841]]}}, "structure_relaxed_by_dft": {"cubic_cell_side_angstrom": 11.115, "positions_angstrom": {"Ca": [[2.414, 10.037, 9.46], [6.733, 9.69, 10.445], [0.109, 3.398, 4.117]], "N": [[9.48, 10.947, 6.424], [0.25, 8.464, 3.392], [6.808, 7.938, 0.845], [5.771, 8.823, 3.328], [1.396, 3.76, 10.325], [7.172, 4.144, 5.867], [1.597, 5.492, 7.607], [10.069, 2.275, 10.903], [1.554, 8.395, 8.094], [2.811, 2.981, 7.919], [8.414, 11.1, 0.054], [0.592, 7.045, 5.754], [5.161, 2.29, 6.605], [4.445, 5.112, 6.963], [10.27, 6.226, 8.245], [0.274, 5.624, 3.16], [6.749, 4.343, 2.918], [9.301, 6.958, 1.925]], "O": [[9.093, 9.701, 2.312], [1.505, 9.576, 5.543], [4.602, 10.938, 2.161], [4.981, 1.938, 9.306], [8.911, 3.169, 4.515], [9.702, 1.181, 2.24], [6.487, 1.967, 4.273], [3.033, 0.606, 7.91], [2.223, 5.603, 1.074], [11.002, 10.55, 0.809], [6.767, 8.906, 5.797], [1.139, 11.076, 3.135], [1.331, 6.657, 10.17], [8.548, 8.121, 4.165], [4.161, 8.552, 1.193], [5.899, 3.659, 0.044], [7.379, 9.847, 8.12], [1.229, 1.705, 1.101], [2.317, 3.976, 5.527], [3.529, 6.75, 8.841], [2.398, 6.652, 3.64], [3.312, 7.587, 6.256], [7.569, 2.096, 9.683], [7.858, 2.707, 1.287], [4.912, 11.038, 4.847], [0.448, 1.64, 7.132], [3.063, 9.448, 3.61], [5.468, 7.846, 7.758], [10.779, 5.429, 0.421], [9.957, 3.864, 2.185], [6.344, 3.999, 8.481], [2.376, 10.44, 0.773], [6.456, 6.576, 4.518], [9.17, 2.621, 7.127], [4.548, 4.72, 4.271], [5.075, 6.354, 2.257], [9.762, 8.989, 8.546], [7.95, 7.345, 7.706], [1.182, 1.201, 9.602], [9.491, 0.593, 8.772], [2.332, 3.925, 3.032], [7.807, 5.323, 0.59], [10.277, 4.697, 5.99], [4.546, 10.383, 10.514], [8.726, 7.383, 10.267], [3.829, 2.165, 4.249]], "Si": [[10.228, 5.526, 1.899], [6.993, 4.071, 1.203], [1.72, 1.715, 8.143], [4.589, 10.049, 3.567], [9.452, 2.538, 1.366], [0.026, 5.874, 6.932], [4.248, 6.833, 7.387], [8.854, 1.26, 10.197], [1.172, 5.248, 10.941], [8.116, 6.958, 0.602], [6.934, 8.149, 4.392], [9.632, 8.335, 2.956], [5.802, 3.984, 6.942], [1.462, 9.665, 3.914], [5.697, 5.569, 3.507], [8.876, 3.812, 6.088], [1.163, 0.139, 1.5], [5.499, 7.894, 1.842], [6.204, 2.945, 9.717], [9.273, 7.398, 8.718], [5.121, 1.522, 5.033], [1.885, 6.85, 8.701], [6.878, 8.458, 7.32], [4.131, 1.891, 7.93], [9.473, 10.892, 1.315], [1.951, 5.474, 2.606], [0.711, 2.367, 10.759], [3.988, 10.141, 0.87], [0.799, 6.982, 4.1], [9.964, 1.201, 7.192], [3.331, 3.687, 4.286], [7.275, 3.375, 4.25], [2.794, 4.453, 7.078], [1.746, 8.22, 6.458], [9.023, 10.215, 7.834]]}}, "run_times": ["melt and quench on the learned potential PET-MAD-S 1.6, 6 runs (102 atoms): 6,523 to 6,989 s each on 4 vCPUs (AMD EPYC).", "r²SCAN+rVV10 relaxation in VASP, 6 runs (102 atoms): 207 to 605 s each on 16 vCPUs (AMD EPYC, Intel Xeon).", "r²SCAN response to a field in VASP, 4 runs (102 atoms): 798 to 1,768 s each on 16 vCPUs (AMD EPYC, Intel Xeon).", "r²SCAN+rVV10 force constants in VASP, 4 runs (102 atoms): 510 to 814 s each on 16 vCPUs (AMD EPYC, Intel Xeon).", "r²SCAN+rVV10 elastic constants in VASP, 6 runs (102 atoms): 644 to 1,007 s each on 16 vCPUs (AMD EPYC, Intel Xeon).", "HSE06 levels in VASP, 4 runs (102 atoms): 134 to 164 s each on 16 vCPUs (Intel Xeon).", "r²SCAN optical spectrum in VASP, 4 runs (102 atoms): 416 to 808 s each on 16 vCPUs (AMD EPYC, Intel Xeon)."]}